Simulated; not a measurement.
{"title": "On GaF₃(01-12) at its fivefold site, one Ga atom takes 2 hfac in exchange for the surface's halide", "sort": "ligand exchange", "process": "A model of a step in thermal atomic layer etching. Materials and reagents are varied systematically, so this pair needn't be a known or workable etch.", "surface": "GaF₃(01-12) at its fivefold site. The reacting atom is one of the top Ga atoms, chosen for its low coordination. It starts with 5 F as neighbours, of which no F is terminal.", "notation": "Each energy is that of its equation's right side less the left, so it's negative where energy is released. What isn't in square brackets is a gas. hfac is hexafluoroacetylacetonate.", "series": [{"series": "On fluorides and fluorinated surfaces, a metal atom takes 2 hfac in exchange for the surface's halide", "what_changes": "the surface", "here": "GaF₃(01-12) at its fivefold site"}, {"series": "On surfaces of GaF₃, a metal atom takes 2 hfac in exchange for the surface's halide", "what_changes": "the face or the site", "here": "GaF₃(01-12) at its fivefold site"}, {"series": "On the fivefold site of the (01-12) face of a trifluoride of corner-sharing octahedra, a metal atom takes 2 hfac in exchange for the surface's halide", "what_changes": "the compound", "here": "GaF₃"}, {"series": "On GaF₃(01-12) at its fivefold site, one Ga atom takes 2 of an anionic ligand in exchange for the surface's halide", "what_changes": "the ligand", "here": "hfac"}, {"series": "On GaF₃(01-12) at its fivefold site, one Ga atom takes one hfac after another", "what_changes": "their number", "here": 2}], "method": {"slab": "The slab was cut from the crystal, at r²SCAN+rVV10's lattice, as a stoichiometric and nonpolar one whose ending the learned potential PET-MAD chose. Both its sides were relaxed in r²SCAN+rVV10 before its lowest atoms were held. For this record DFT relaxed all but the 56 held atoms of the slab's 192 (Ga₄₈F₁₄₄), in a periodic cell of 14.21 by 14.21 Å at 86° (2.01 nm²) that is 30 Å high.", "dft": "Plane-wave PAW DFT in our DFT code, with a cutoff of 570 eV (around which the plane waves fade out), the Γ point alone, Gaussian smearing of 0.02 eV and a dipole correction. Each gas is one molecule in a box, at the same cutoff. Structures were converged on r²SCAN+rVV10's own forces, to 0.03 eV/Å unless a doubt says otherwise, by our optimiser, in which a learned potential only chooses the next point. Each energy is then a single point with a search for lower electronic states, magnetic ones included. The values in HSE06-D3(BJ), rev-vdW-DF2, RPBE and ωB97M-V are such single points on r²SCAN+rVV10's structures, and not those methods' own minima or saddles. RPBE has no dispersion term, so can put a state that dispersion binds, as it does a large adsorbed molecule, far too high.", "search": "Each changed surface was searched with the potential PET-MAD-S 1.6, learned from r²SCAN without spin, with D3(BJ) added, in 144 to 576 relaxations from random starts, short hot dynamics, ligands placed anew and hops of anions. Only forms in which every ligand is whole and bonded to the reacting atom, and no other metal atom has moved by over 1.6 Å, were counted. Those counts include a deeper search, from new starts and with more moves of anions, for the surface with 2 hfac on its Ga atom and 2 F fewer and the surface without its Ga atom and 3 F. The vacancy was also searched without the limit on moves. More starts were then made from these states' forms and their relatives' (with other ligands, or more or fewer, on this slab or a like one), and most were first relaxed and ranked with a second learned potential. Such a start led DFT to the given form of [the surface without its Ga atom and 3 F, with its other metal atoms free to change sites]. This record's counts and times leave out that ranking, and the starts that weren't kept. Molecules' shapes and spins were searched with the learned potential OrbMol-v2. DFT relaxed the lowest one or few of each, and its own lowest is given. A lower form may exist.", "crystal": "The bulk crystal is GaF₃ in the space group R-3c, relaxed in r²SCAN+rVV10, with a 5×5×5 mesh of k-points."}, "known_errors": ["This sort missed our check against the temperatures at which chlorosilanes and TiCl₄ begin to etch fluoride powders, which tests only an order. Over 17 cases, the energy of an atom's whole removal from one flat face in r²SCAN+rVV10 put 28 of 38 like pairs (74%) in the measured order, where the mark was 75% and chance gives 50%. Those cases rest on seven slabs, and no other ligand or sort of surface was tested.", "A search with twice the effort and another seed led DFT to a form of one of the changed surfaces over 0.1 eV lower in 11 of 46 repeated cases (by up to 1.33 eV). Those repeats were made without any deeper search. On halides, slabs with 1.5 to 2.1 times the atoms changed 12 cases' energies by 0.076 eV on average (2.1% of their mean size), and by at most 0.22. VASP, on the same structures and where it found the same total moments, changed 26 cases' energies by 0.035 eV on average (1.3% of their mean size), and by at most 0.18. A finer k-mesh changed 24 cases' energies by 0.007 eV on average (0.2% of their mean size), and by at most 0.08.", "With two or more ligands on the atom, one search alone can miss a far lower form. ", "Molecules and crystals passed our check of the changes between like cases, against measured or tabulated enthalpies, which include the vibrations that these energies lack. r²SCAN+rVV10's mean errors, with their shares of the enthalpies' mean size, were 0.17 eV (5%) for 19 sublimations of halides, 0.10 eV (9%) for 13 gaseous dimers and adducts, 0.31 eV (33%) for 9 gas reactions that each exchange two to four F for Cl (half of it from InF₃ alone) and 0.33 eV (35%) for 4 reactions that form gaseous acetylacetonates. In the first two groups its values mostly lie above the enthalpies. On r²SCAN+rVV10's structures the four shares were 4, 8, 50 and 52% in HSE06-D3(BJ); 11, 10, 39 and 46% in rev-vdW-DF2; 43, 42, 41 and 53% in RPBE; 4, 5, 35 and 24% in ωB97M-V.", "Energies are electronic ones, extrapolated to no smearing, with no zero-point, thermal or entropy terms and no spin–orbit coupling. They hold for this slab and coverage, and the slab's size wasn't varied for this case.", "These are differences between minima. No barrier was calculated, nor any decomposition of the ligands, and each gas is the one written molecule, though some would condense or form larger ones."], "values": [{"quantity": "energy to take up the last ligand from its acid", "definition": "[the surface with 1 hfac on its Ga atom and 1 F fewer] + Hhfac → [the surface with 2 hfac on its Ga atom and 2 F fewer] + HF", "eV": {"r²SCAN+rVV10": 0.64, "HSE06-D3(BJ)": 0.89, "rev-vdW-DF2": 0.87, "RPBE": 2.25, "ωB97M-V": 0.52}, "agreement": "The 4 methods with dispersion agree on the sign, and span 0.37 eV, or 58% of r²SCAN+rVV10's value. RPBE, without dispersion, has the same sign as r²SCAN+rVV10."}, {"quantity": "energy for the atom to leave with its ligands", "definition": "[the surface with 2 hfac on its Ga atom and 2 F fewer] → [the surface without its Ga atom and 3 F] + GaF(hfac)₂", "eV": {"r²SCAN+rVV10": 4.09, "HSE06-D3(BJ)": 3.05, "rev-vdW-DF2": 2.67, "RPBE": -1.02, "ωB97M-V": 3.97}, "agreement": "The 4 methods with dispersion agree on the sign, and span 1.42 eV, or 35% of r²SCAN+rVV10's value. RPBE, without dispersion, has the opposite sign to r²SCAN+rVV10."}, {"quantity": "energy for the atom to leave as its plain halide", "definition": "[the starting surface] → [the surface without its Ga atom and 3 F] + GaF₃", "eV": {"r²SCAN+rVV10": 4.76, "HSE06-D3(BJ)": 4.23, "rev-vdW-DF2": 3.73, "RPBE": 2.28, "ωB97M-V": 4.55}, "agreement": "The 4 methods with dispersion agree on the sign, and span 1.03 eV, or 22% of r²SCAN+rVV10's value. RPBE, without dispersion, has the same sign as r²SCAN+rVV10."}, {"quantity": "energy of the whole removal from this site", "definition": "[the starting surface] + 2 Hhfac → [the surface without its Ga atom and 3 F] + GaF(hfac)₂ + 2 HF", "eV": {"r²SCAN+rVV10": 3.68, "HSE06-D3(BJ)": 3.24, "rev-vdW-DF2": 2.95, "RPBE": 1.9, "ωB97M-V": 3.48}, "agreement": "The 4 methods with dispersion agree on the sign, and span 0.73 eV, or 20% of r²SCAN+rVV10's value. RPBE, without dispersion, has the same sign as r²SCAN+rVV10."}, {"quantity": "energy of the vacancy's healing", "definition": "[the surface without its Ga atom and 3 F] → [the surface without its Ga atom and 3 F, with its other metal atoms free to change sites]", "eV": {"r²SCAN+rVV10": -1.06, "HSE06-D3(BJ)": -1.05, "rev-vdW-DF2": -1.06, "RPBE": -1.36, "ωB97M-V": -1.1}, "agreement": "The 4 methods with dispersion agree on the sign, and span 0.05 eV, or 5% of r²SCAN+rVV10's value. RPBE, without dispersion, has the same sign as r²SCAN+rVV10."}, {"quantity": "energy of the whole removal from the bulk crystal", "definition": "[one Ga atom's share of the bulk crystal] + 2 Hhfac → GaF(hfac)₂ + 2 HF", "eV": {"r²SCAN+rVV10": 1.85, "HSE06-D3(BJ)": 1.54, "rev-vdW-DF2": 1.43, "RPBE": 0.76, "ωB97M-V": 1.68}, "agreement": "The 4 methods with dispersion agree on the sign, and span 0.42 eV, or 23% of r²SCAN+rVV10's value. RPBE, without dispersion, has the same sign as r²SCAN+rVV10."}], "notes": ["In the search for the surface with 2 hfac on its Ga atom and 2 F fewer, the learned potential met a form 1.57 eV below its own lowest, in which a ligand was no longer bonded to the reacting atom, and which DFT didn't calculate. That form was passed over, so the state may be metastable.", "The energies of leaving and removal are to the vacancy at the atom's own site. Adding the energy of healing gives them once its neighbours have moved."], "states": {"about": "All of these are r²SCAN+rVV10's, unless a key names another method. An atom's number is its place in the cell, and a bonded neighbour is any atom within about 1.3 times the sum of the covalent radii. A slab's gap and edges are those of the whole thin slab at its k-points, surface states and underside included, so they aren't the material's own. Where a molecule has no bound empty level, its LUMO is a state of its box. The dipole is the whole cell's, and is positive where its positive end is on top. Numbers differ from state to state. Positions are those of the reacting atom, its ligands and their bonded neighbours, or of the atoms around a vacancy, with the vacuum along +z.", "each": [{"state": "the starting surface", "formula": "Ga₄₈F₁₄₄", "bonded_neighbours_Å": {"Ga44": "F173 1.83, F96 1.84, F172 1.84, F171 1.85, F175 1.85"}, "bonds_that_tie_it_to_the_surface_Å": {"Ga44": [1.83, 1.84, 1.84, 1.85, 1.85]}, "bader_charges_e": {"Ga44": 2.23}, "gap_eV": {"r²SCAN+rVV10": 4.49, "HSE06-D3(BJ)": 6.03}, "band_edges_from_the_vacuum_eV": {"r²SCAN+rVV10": {"highest_filled": -10.25, "lowest_empty": -5.76}, "HSE06-D3(BJ)": {"highest_filled": -11.43, "lowest_empty": -5.4}}, "dipole_e_Å": 0.0, "positions_Å": "Ga44 1.17 7.77 14.68; F96 -0.48 7.32 15.37; F171 2.97 8.10 14.45; F172 1.01 9.45 15.44; F173 0.60 8.18 12.99; F175 1.55 5.98 14.48"}, {"state": "the surface with 1 hfac on its Ga atom and 1 F fewer", "formula": "Ga₄₈C₅HO₂F₁₄₉", "other_starts_relaxed_by_dft_lie_higher_by_eV": [0.02, 0.22], "bonded_neighbours_Å": {"Ga44": "F171 1.86, F96 1.88, F172 1.89, F173 1.91, F175 1.91, O192 1.92"}, "bonds_that_tie_it_to_the_surface_Å": {"Ga44": [1.86, 1.88, 1.89, 1.91, 1.91]}, "ligands'_bonds_to_metal_atoms_Å": ["hfac: O192–Ga44 1.92, F202–Ga16 2.23, O204–Ga45 1.87"], "rise_from_its_starting_place_Å": 0.2, "bader_charges_e": {"Ga44": 2.24, "O192": -1.22, "O204": -1.24, "sum over the ligands": -0.65}, "gap_eV": {"r²SCAN+rVV10": 3.24, "HSE06-D3(BJ)": 4.13}, "dipole_e_Å": 0.8}, {"state": "the surface with 2 hfac on its Ga atom and 2 F fewer", "formula": "Ga₄₈C₁₀H₂O₄F₁₅₄", "other_starts_relaxed_by_dft_lie_higher_by_eV": [0.34], "bonded_neighbours_Å": {"Ga44": "F171 1.86, F174 1.89, F170 1.90, F172 1.91, O191 1.91, O205 2.10"}, "bonds_that_tie_it_to_the_surface_Å": {"Ga44": [1.86, 1.89, 1.9, 1.91]}, "ligands'_bonds_to_metal_atoms_Å": ["hfac: O191–Ga44 1.91, O203–Ga45 1.87", "hfac: O205–Ga15 2.01, O205–Ga44 2.10, O217–Ga29 1.92"], "rise_from_its_starting_place_Å": 0.35, "bader_charges_e": {"Ga44": 2.23, "O191": -1.27, "O203": -1.24, "O205": -1.25, "O217": -1.24, "sum over the ligands": -1.35}, "gap_eV": {"r²SCAN+rVV10": 2.97, "HSE06-D3(BJ)": 3.83}, "band_edges_from_the_vacuum_eV": {"r²SCAN+rVV10": {"highest_filled": -8.16, "lowest_empty": -5.19}, "HSE06-D3(BJ)": {"highest_filled": -8.69, "lowest_empty": -4.86}}, "dipole_e_Å": 0.91, "positions_Å": "Ga15 -2.52 7.85 14.94; Ga29 -2.04 11.29 14.79; Ga44 1.16 7.77 15.03; Ga45 1.03 4.18 15.11; F170 2.96 8.06 14.49; F171 0.96 9.59 15.36; F172 0.61 8.04 13.22; F174 1.35 5.95 14.54; O191 1.71 7.45 16.82; C192 2.41 7.14 17.81; C193 2.75 8.30 18.78; F194 2.68 9.48 18.18; F195 1.81 8.28 19.75; F196 3.94 8.16 19.36; C197 2.71 5.84 18.24; C198 2.02 4.74 17.79; C199 2.24 3.42 18.56; F200 3.53 3.22 18.81; F201 1.74 2.38 17.90; F202 1.59 3.50 19.74; O203 1.10 4.73 16.89; H204 3.37 5.72 19.09; O205 -0.76 7.63 15.89; C206 -0.89 7.79 17.21; C207 -1.22 6.54 18.05; F208 -2.32 6.75 18.77; F209 -0.21 6.28 18.92; F210 -1.41 5.45 17.31; C211 -0.80 8.92 17.96; C212 -0.99 10.28 17.58; C213 -0.87 11.32 18.72; F214 0.30 11.19 19.35; F215 -1.84 11.06 19.62; F216 -1.02 12.55 18.28; O217 -1.38 10.69 16.49; H218 -0.77 8.76 19.03"}, {"state": "Hhfac", "formula": "C₅H₂O₂F₆", "bonded_neighbours_Å": {"H1": "O14 1.01"}, "bader_charges_e": {"H1": 0.65, "O14": -1.16}}, {"state": "HF", "formula": "HF", "bonded_neighbours_Å": {"H1": "F2 0.92"}, "bader_charges_e": {"H1": 0.72, "F2": -0.72}}, {"state": "the surface without its Ga atom and 3 F", "formula": "Ga₄₇F₁₄₁", "other_starts_relaxed_by_dft_lie_higher_by_eV": [0.08, 0.1, 0.12, 0.19], "bonded_neighbours_Å": {"F170": "Ga40 1.77", "F172": "Ga44 1.72", "F95": "Ga15 1.73", "Ga47": "F180 1.72, F158 1.84, F173 1.89, F166 1.92, F76 1.93", "Ga44": "F172 1.72, F168 1.85, F169 1.89, F98 1.91, F171 1.92", "Ga45": "F179 1.72, F140 1.83, F127 1.86, F148 1.94, F167 1.97", "Ga31": "F174 1.86, F138 1.87, F141 1.90, F139 1.91, F137 1.92, F140 1.94"}, "gap_eV": {"r²SCAN+rVV10": 4.33, "HSE06-D3(BJ)": 5.87}, "dipole_e_Å": 0.64, "positions_Å": "Ga31 8.52 7.81 14.83; Ga44 1.09 4.17 14.93; Ga45 5.00 7.67 15.12; Ga47 1.45 11.27 14.92; F95 12.64 7.85 16.36; F170 0.66 8.26 12.97; F172 1.39 5.84 15.25"}, {"state": "GaF(hfac)₂", "formula": "GaC₁₀H₂O₄F₁₃", "bonded_neighbours_Å": {"Ga1": "F2 1.74, O17 1.90, O3 1.90, O29 1.98, O15 1.98"}, "bader_charges_e": {"Ga1": 2.08, "F2": -0.73, "O3": -1.21, "O15": -1.19, "O17": -1.21, "O29": -1.19}, "homo_lumo_gap_eV": {"r²SCAN+rVV10": 3.5, "HSE06-D3(BJ)": 4.36}, "positions_Å": "Ga1 11.21 10.04 7.79; F2 11.65 10.11 6.10; O3 10.13 11.40 8.56; C4 8.86 11.46 8.57; C5 8.34 12.77 9.18; F6 8.75 12.86 10.45; F7 8.82 13.82 8.51; F8 7.01 12.84 9.17; C9 7.96 10.51 8.11; C10 8.42 9.29 7.61; C11 7.40 8.23 7.18; F12 6.14 8.69 7.21; F13 7.66 7.81 5.94; F14 7.47 7.18 8.01; O15 9.61 8.93 7.48; H16 6.91 10.71 8.17; O17 11.82 8.61 8.88; C18 12.93 8.52 9.50; C19 13.11 7.16 10.18; F20 13.04 6.18 9.28; F21 12.13 6.97 11.08; F22 14.28 7.07 10.82; C23 13.91 9.49 9.61; C24 13.73 10.75 9.04; C25 14.81 11.83 9.25; F26 14.31 12.81 10.01; F27 15.90 11.34 9.86; F28 15.17 12.35 8.08; O29 12.74 11.15 8.38; H30 14.80 9.27 10.17"}, {"state": "GaF₃", "formula": "GaF₃", "bonded_neighbours_Å": {"Ga1": "F4 1.72, F2 1.72, F3 1.72"}, "bader_charges_e": {"Ga1": 2.07, "F4": -0.69}}, {"state": "the surface without its Ga atom and 3 F, with its other metal atoms free to change sites", "formula": "Ga₄₇F₁₄₁", "other_starts_relaxed_by_dft_lie_higher_by_eV": [0.74, 0.94, 0.95, 1.15, 1.26], "bonded_neighbours_Å": {"F172": "Ga45 1.95, Ga44 1.96", "Ga45": "F95 1.85, F170 1.86, F169 1.90, F172 1.95, F97 1.98, F96 1.99", "F169": "Ga45 1.90, Ga47 1.97", "F170": "Ga45 1.86, Ga40 1.89", "F95": "Ga45 1.85, Ga15 1.92", "Ga15": "F174 1.71, F179 1.89, F99 1.90, F177 1.91, F95 1.92", "Ga31": "F139 1.72, F138 1.84, F137 1.90, F166 1.91, F127 2.01", "Ga16": "F102 1.85, F101 1.87, F100 1.89, F177 1.90, F99 1.91, F98 1.93"}, "gap_eV": {"r²SCAN+rVV10": 4.44, "HSE06-D3(BJ)": 5.98}, "dipole_e_Å": 0.3}]}, "run_times": ["r²SCAN+rVV10 relaxation in our DFT code, with the learned potential PET-MAD choosing the steps, 17 runs (188 to 218 atoms): 59 to 362 s each on 16 vCPUs (AMD EPYC, AMD EPYC 9755, Intel Xeon).", "r²SCAN+rVV10 single point in our DFT code, with a search for lower electronic states, 17 runs (188 to 218 atoms): 98 to 636 s each on 16 vCPUs (AMD EPYC, AMD EPYC 9755, Intel Xeon).", "search for low forms with the learned potential PET-MAD and D3(BJ), 7 runs (188 to 218 atoms): 2,524 to 6,849 s each on 16 vCPUs (AMD EPYC, Intel Xeon).", "search for low forms with the learned potential PET-MAD and D3(BJ) (192 atoms): 2,441 s on 32 vCPUs (Intel Xeon).", "rev-vdW-DF2 single point in our DFT code, with a search for lower electronic states, 5 runs (188 to 218 atoms): 71 to 220 s each on 16 vCPUs (AMD EPYC, AMD EPYC 9755).", "RPBE single point in our DFT code, with a search for lower electronic states, 5 runs (188 to 218 atoms): 50 to 176 s each on 16 vCPUs (AMD EPYC, AMD EPYC 9755).", "HSE06-D3(BJ) single point in our DFT code, with a search for lower electronic states, 4 runs (188 to 218 atoms): 20 to 29 s each on one H200.", "ωB97M-V single point in our DFT code, with a search for lower electronic states, 3 runs (192 to 218 atoms): 58 to 76 s each on one H200.", "search for a molecule's low forms with the learned potential OrbMol-v2, 4 runs (2 to 30 atoms): 16 to 234 s each on 8 vCPUs (AMD EPYC).", "r²SCAN+rVV10 relaxation of a molecule in our DFT code, with the learned potential OrbMol-v2 choosing the steps, 4 runs (2 to 30 atoms): 12 to 94 s each on 16 vCPUs (AMD EPYC).", "r²SCAN+rVV10 single point of a molecule in our DFT code, with a search for lower electronic states, 2 runs (15 to 30 atoms): 29 to 75 s each on 16 vCPUs (AMD EPYC).", "rev-vdW-DF2 single point of a molecule in our DFT code, with a search for lower electronic states, 2 runs (15 to 30 atoms): 20 to 58 s each on 16 vCPUs (AMD EPYC).", "RPBE single point of a molecule in our DFT code, with a search for lower electronic states, 2 runs (15 to 30 atoms): 13 to 35 s each on 16 vCPUs (AMD EPYC).", "HSE06-D3(BJ) single point of a molecule in our DFT code, with a search for lower electronic states, 2 runs (15 to 30 atoms): 18 to 19 s each on one H200.", "ωB97M-V single point of a molecule in our DFT code, with a search for lower electronic states, 2 runs (15 to 30 atoms): 22 to 32 s each on one H200.", "r²SCAN+rVV10 single point of a molecule in our DFT code, with a search for lower electronic states, 2 runs (2 to 4 atoms): 29 to 32 s each on 8 vCPUs (AMD EPYC).", "rev-vdW-DF2 single point of a molecule in our DFT code, with a search for lower electronic states, 2 runs (2 to 4 atoms): 18 to 20 s each on 8 vCPUs (AMD EPYC).", "RPBE single point of a molecule in our DFT code, with a search for lower electronic states, 2 runs (2 to 4 atoms): 9 to 10 s each on 8 vCPUs (AMD EPYC).", "HSE06-D3(BJ) single point of a molecule in our DFT code, with a search for lower electronic states, 2 runs (2 to 4 atoms): 19 to 23 s each on 8 vCPUs (AMD EPYC).", "ωB97M-V single point of a molecule in our DFT code, with a search for lower electronic states, 2 runs (2 to 4 atoms): 61 to 66 s each on 8 vCPUs (AMD EPYC).", "ωB97M-V single point in our DFT code, with a search for lower electronic states, 2 runs (188 atoms): 59 to 64 s each on one H100.", "HSE06-D3(BJ) single point in our DFT code, with a search for lower electronic states (188 atoms): 21 s on one H100.", "r²SCAN+rVV10 single point of the bulk crystal in our DFT code, with a search for lower electronic states (8 atoms): 5 s on 16 vCPUs (AMD EPYC).", "rev-vdW-DF2 single point of the bulk crystal in our DFT code, with a search for lower electronic states (8 atoms): 5 s on 16 vCPUs (AMD EPYC).", "RPBE single point of the bulk crystal in our DFT code, with a search for lower electronic states (8 atoms): 4 s on 16 vCPUs (AMD EPYC).", "HSE06-D3(BJ) single point of the bulk crystal in our DFT code, with a search for lower electronic states (8 atoms): 56 s on 16 vCPUs (AMD EPYC).", "ωB97M-V single point of the bulk crystal in our DFT code, with a search for lower electronic states (8 atoms): 18 s on one H200."]}